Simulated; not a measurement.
{"formula": "Ni2CrSe4", "space_group": "Imma", "property": "relaxed structure and formation energy", "method": {"name": "r²SCAN", "program": "dft", "known_error": "On magnetic metals in our tests, it missed measured formation enthalpies by 0.08 eV per atom and volumes by 2% on average. Its competing phases and elements may have used any of our builds. Put on one zero, their energies agreed within 0.13 meV per atom in nine of ten, but about one magnetic run in fifty ended in another state."}, "notes": ["A learned potential took the relaxation's first steps, and DFT finished it. No distortion of lower symmetry was looked for, except any that an order of spins or orbitals brings, so the crystal may be unstable against one.", "The hull is built from a list of measured and predicted phases of these elements, in the same method. Most of those were relaxed by a learned potential and then loosely by DFT, which in a few left the potential's cell as it was.", "In our tests the cohesive energies of 22 transition metals missed by 0.4 eV per atom on average, and a compound carries its elements' errors in proportion.", "The states at the Fermi level are averaged over about 0.1 eV.", "A label such as Ni1 counts that element's sites, in the structure's order.", "Our list of phases has no other structure of this formula, so none was compared.", "Without a U, r²SCAN can turn an insulating sulfide or selenide with moments into a metal, as r²SCAN did GaV₄S₈ in our tests, though most such metals had no gap in HSE06 either.", "r²SCAN can give a metal moments that are too large, or that the real one lacks, and can choose the wrong order."], "values": {"formation_energy_eV_per_atom": -0.508, "energy_above_hull_meV_per_atom": 23, "cohesive_energy_eV_per_atom": 3.78, "band_gap_eV": 0.0, "states_at_fermi_level_per_eV_per_atom": 0.4, "unenhanced_sommerfeld_coefficient_mJ_per_K2_per_mol_of_atoms": 0.93, "density_g_per_cm3": 6.15, "volume_Å3_per_atom": 18.71, "magnetic_order": "ferrimagnetic", "kind_of_order_is_decided_in_this_method": true, "net_moment_μB_per_formula_unit": 2.35, "dimensions_of_bonding": 3, "is_polar": false, "nearest_neighbours_Å": {"Ni–Se": 2.3, "Cr–Se": 2.49}, "neighbours": {"Ni1": "6 Se (2 at 2.45 and 4 at 2.46 Å) [NiSe₆ octahedron, angles 85 to 95°]", "Ni2": "4 Se (2 at 2.30 and 2 at 2.32 Å) [NiSe₄ tetrahedron]", "Cr": "6 Se (4 at 2.49 and 2 at 2.50 Å) [CrSe₆ octahedron, angles 86 to 94°]", "Se1": "2 Ni at 2.32 and 2.45 Å and 2 Cr at 2.49 Å", "Se2": "3 Ni (1 at 2.30 and 2 at 2.46 Å) and 1 Cr at 2.50 Å"}, "shortest_distances_of_other_pairs_Å": {"Cr–Cr": 3.56, "Ni–Cr": 3.59, "Ni–Ni": 3.62}, "lowest_mixture_of_other_formulas": [{"formula": "Ni3Se4", "space_group": "Fd-3m", "share_of_atoms": 0.5, "formation_energy_eV_per_atom": -0.368, "structure_is_from": "the Materials Project"}, {"formula": "Cr2Se3", "space_group": "R-3", "share_of_atoms": 0.357, "formation_energy_eV_per_atom": -0.834, "structure_is_from": "the Materials Project"}, {"formula": "NiSe", "space_group": "P6_3/mmc", "share_of_atoms": 0.143, "formation_energy_eV_per_atom": -0.348, "structure_is_from": "the Materials Project"}], "energy_above_that_mixture_meV_per_atom": 23}, "structure": {"cell": {"a": 7.116, "b": 7.243, "c": 10.166}, "sites": [["Ni", "4a", 0, 0, 0], ["Ni", "4e", 0, 0.25, 0.6256], ["Cr", "4c", 0.25, 0.25, 0.25], ["Se", "8h", 0, 0.0098, 0.2405], ["Se", "8i", 0.2347, 0.25, 0.0041]], "relaxed_in": "r²SCAN", "before_relaxation": {"source": "a calculated one from the Alexandria database", "space_group": "Imma", "cell": {"a": 7.072, "b": 7.274, "c": 10.126}, "sites": [["Ni", "4a", 0, 0, 0], ["Ni", "4e", 0, 0.25, 0.6273], ["Cr", "4c", 0.25, 0.25, 0.25], ["Se", "8h", 0, 0.0103, 0.2411], ["Se", "8i", 0.2345, 0.25, 0.0036]]}}, "notes_on_the_results": {"notes": ["Through its 6 Se, Ni1 shares edges with 2 Ni and 4 Cr, and corners with 6 Ni (Ni–Se–Ni 123 to 124°). Through its 4 Se, Ni2 shares corners with 6 Ni (Ni–Se–Ni 123 to 124°) and 6 Cr. Through its 6 Se, Cr shares edges with 4 Ni and 2 Cr, and corners with 6 Ni.", "The formation energy is relative to ferromagnetic fcc Ni, antiferromagnetic bcc Cr and trigonal Se.", "The relaxed crystal is itself among the listed phases, one from Alexandria."]}, "run_times": {"relaxation_and_ground_state": ["The learned potential PET-OMat, first guess at the structure, which DFT may not use (14 atoms): 8 s on 4 vCPUs (AMD EPYC).", "r²SCAN single point, 9 runs (spin-polarised): from 87 s (14 atoms, 192 k-points, light settings) to 9.6 min (28 atoms, 192 k-points) on 16 vCPUs, summing to 34 min.", "r²SCAN single point, 7 runs (spin-polarised, light settings): from 25 s (14 atoms, 192 k-points) to 2.0 min (28 atoms, 96 k-points) on one H100 GPU, summing to 9.0 min.", "r²SCAN single point, 4 runs (28 atoms, 96 k-points, spin-polarised, light settings): 4.5 to 23 min each on 4 vCPUs (Intel Xeon), summing to 54 min.", "r²SCAN single point, 3 runs (28 atoms, 96 k-points, spin-polarised, light settings): 3.9 to 7.9 min each on 32 vCPUs (AMD EPYC), summing to 20 min.", "r²SCAN relaxation (14 atoms, 144 k-points, spin-polarised, 6 steps): 2.0 min on 4 vCPUs (Intel Xeon Platinum 8488C).", "r²SCAN relaxation (28 atoms, 90 k-points, spin-polarised, 5 steps): 5 s on one H100 GPU.", "r²SCAN relaxation (28 atoms, 90 k-points, spin-polarised, 5 steps): 65 s on 16 vCPUs (AMD EPYC).", "r²SCAN single point, 10 runs: from 17 s (14 atoms, 192 k-points, light settings) to 7.6 min (28 atoms, 96 k-points, spin-polarised, light settings) on 4 vCPUs, summing to 21 min.", "r²SCAN single point, 5 runs (28 atoms, spin-polarised): from 44 s (96 k-points, light settings) to 2.3 min (192 k-points) on 16 vCPUs, summing to 7.1 min.", "r²SCAN single point (28 atoms, 96 k-points, spin-polarised, light settings): 6 s on one H100 GPU.", "r²SCAN single point, with its SCF unconverged, 5 runs (spin-polarised, light settings): from 5.3 min (14 atoms, 192 k-points) to 62 min (28 atoms, 96 k-points) on 4 vCPUs, summing to 91 min.", "r²SCAN relaxation (28 atoms, 72 k-points, spin-polarised, 5 steps): 67 s on one H100 GPU.", "r²SCAN single point with band energies (14 atoms, 384 k-points, bands at 153 k-points, spin-polarised): 42 s on 16 vCPUs (AMD EPYC).", "Together these used 33 vCPU-hours and 10 min of an H100."]}}